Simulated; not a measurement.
{"material": "amorphous Ni₈₀Si₂₀", "nominal_atomic_percent": {"Ni": 80.0, "Si": 20.0}, "how_its_cells_were_made": "The learned potential PET-MAD-S 1.6 cooled 6 melts of about 100 atoms (starting temperature 1700 to 1900 K) at 19 to 57 K/ps, with its pressure corrected to DFT's, to 45% of their starting temperature, and then to 300 K in a few ps. VASP, in r²SCAN at one k-point, with collinear spin from a ferromagnetic start, then relaxed each glass's atoms and volume at 0 K. So fast a quench leaves more disorder than a real glass has, and the composition may really crystallise or unmix.", "cell": "Number 4 of 5. One cell's values scatter about the glass's.", "atoms_in_the_cell": {"Ni": 80, "Si": 20}, "structure": {"method": "A learned potential's quench, relaxed in r²SCAN by VASP.", "cubic_cell_side_angstrom": 10.241, "positions_angstrom": {"Ni": [[9.56, 6.6, 6.46], [8.74, 2.99, 5.88], [4.01, 4.2, 6.32], [5.02, 0.06, 8.16], [9.14, 8.52, 9.26], [6.32, 3.63, 6.8], [3.74, 0.19, 3.86], [7.67, 5.12, 5.26], [9.4, 5.7, 9.22], [7.91, 2.26, 0.15], [0.43, 1.91, 7.3], [2.52, 1.86, 5.77], [0.45, 7.22, 0.38], [1.4, 9.44, 9.55], [3.83, 9.37, 9.89], [2.31, 3.21, 7.97], [4.4, 2.15, 7.26], [6.03, 1.03, 3.43], [4.59, 8.26, 6.01], [6.64, 3.13, 2.33], [8.27, 1.32, 2.28], [4.34, 7.34, 0.83], [8.53, 4.29, 1.04], [0.72, 3.12, 5.06], [1.06, 3.99, 2.81], [6.07, 6.79, 4.44], [4.23, 6.3, 2.89], [2.52, 0.68, 7.81], [0.94, 7.2, 8.1], [0.32, 0.6, 5.34], [2.33, 3.29, 0.64], [5.19, 3.16, 0.47], [6.46, 8.57, 10.13], [7.52, 7.0, 8.31], [5.82, 5.2, 1.38], [5.52, 6.16, 9.4], [7.02, 9.49, 2.44], [6.4, 7.33, 2.11], [9.24, 9.52, 3.41], [1.43, 9.99, 3.35], [9.69, 0.74, 9.27], [0.43, 9.47, 7.36], [10.22, 3.27, 9.34], [5.45, 4.56, 4.17], [2.95, 8.67, 7.8], [0.54, 8.27, 4.9], [2.18, 5.99, 1.59], [3.81, 1.59, 9.63], [2.36, 9.67, 5.69], [8.91, 3.47, 3.42], [3.8, 6.16, 5.14], [7.51, 5.4, 2.93], [3.83, 3.96, 2.45], [6.82, 9.07, 7.24], [6.6, 9.35, 4.89], [1.54, 6.1, 4.03], [4.58, 9.67, 1.77], [4.57, 2.41, 4.69], [3.52, 6.3, 7.76], [1.8, 5.17, 6.3], [9.82, 5.87, 2.45], [2.35, 2.08, 3.27], [2.33, 8.58, 1.48], [0.08, 2.24, 1.23], [10.22, 4.31, 7.26], [8.67, 7.98, 1.53], [2.85, 8.09, 3.84], [4.49, 4.13, 8.62], [0.11, 9.91, 1.27], [7.03, 4.34, 9.36], [8.83, 9.04, 5.82], [5.74, 5.98, 6.83], [8.23, 0.99, 4.66], [1.8, 5.21, 9.22], [8.28, 2.61, 8.1], [6.57, 1.24, 6.42], [2.42, 0.72, 1.26], [7.36, 0.39, 8.8], [6.02, 0.83, 0.61], [8.6, 7.26, 4.04]], "Si": [[7.44, 7.33, 6.05], [8.78, 0.65, 7.01], [0.54, 7.9, 2.65], [9.89, 5.11, 4.74], [3.81, 5.08, 0.31], [2.16, 7.39, 6.11], [5.02, 8.5, 3.55], [0.03, 1.58, 3.36], [7.62, 6.36, 0.35], [6.88, 2.87, 4.6], [4.33, 1.75, 2.03], [8.08, 4.93, 7.46], [5.11, 7.99, 8.3], [0.47, 4.72, 0.73], [8.2, 10.07, 0.56], [2.79, 4.08, 4.45], [6.05, 2.24, 8.81], [4.53, 0.31, 5.94], [2.56, 7.37, 9.71], [1.49, 1.59, 9.59]]}}, "density": {"method": "The volume that VASP's r²SCAN gave after the learned potential's quench.", "known_error": "Against 31 measured amorphous metals it was 3% high on average, and its root-mean-square error in a change was 9%.", "g_per_cm3": 8.13}}